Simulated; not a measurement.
{"formula": "(NH4)2PtCl6", "space_group": "Fm-3m", "property": "spin–orbit splittings at the band edges", "method": {"name": "r²SCAN with spin–orbit coupling", "program": "dft", "known_error": "In our tests on 11 semiconductors with no atom heavier than tellurium, r²SCAN's split-off energies were typically 5% under the measured ones (in Carrier and Wei, arXiv:cond-mat/0403409), while its gaps are usually too narrow, and its spin splittings have had only one test against measurement (Sakano et al., arXiv:1205.3005)."}, "notes": ["The bands, and so the gap, were made self-consistent with spin–orbit coupling, with no atom moved.", "The crystal has an inversion, which with time reversal keeps every level twofold, so no band's spins are split.", "The remaining notes are on the crystal's structure and ground state.", "With spin–orbit coupling a gap in r²SCAN+rVV10 is usually too narrow, so it needn't be nearer the real one than the gap without."], "caution": "The crystal's structure or ground state is in some doubt; see the notes after the results.", "values": {"r²SCAN_gap_without_the_coupling_eV": 1.92, "r²SCAN_gap_with_the_coupling_eV": 1.8, "valence_top_at": "X", "conduction_bottom_at": "X", "valence_spin_splitting_meV": 0, "valence_spin_splitting_coefficient_α_eV_Å": 0, "conduction_spin_splitting_meV": 0, "conduction_spin_splitting_coefficient_α_eV_Å": 0}, "structure": {"cell": {"a": 9.724}, "sites": [["N", "8c", 0.25, 0.25, 0.25], ["H", "32f", 0.3108, 0.3108, 0.3108], ["Pt", "4a", 0, 0, 0], ["Cl", "24e", 0.2397, 0, 0]], "relaxed_in": "r²SCAN+rVV10", "starting_structure": "a calculated one from the Open Quantum Materials Database"}, "ground_state": {"method": "r²SCAN+rVV10", "program": "dft", "energy_above_hull_meV_per_atom": 5, "magnetic_order": "none"}, "notes_on_the_results": {"notes": ["Without the coupling, the valence edge at X has three levels within 197 meV. With it, the second pair of levels there lies 368 meV lower than the first, and the third 408 meV lower. The closest fit to one threefold level has a split-off energy of 363 meV, with the reverse of the coupling's sign in p orbitals. That doesn't count as a value, since the fit misses one of the levels by 56 meV.", "Without the coupling, the conduction edge isn't a threefold level that lies clear of the other bands, so it gets no split-off energy.", "The remaining notes are on the crystal's structure and ground state.", "The crystal lies 5 meV per atom above another structure of this formula, one built by analogy with a form of N₂H₈PdCl₆, in space group P2_1/c.", "In our tests on crystals of molecules, so narrow a gap in r²SCAN+rVV10 was typically 25 to 40% narrower than HSE06's."]}, "run_times": {"this_property": ["r²SCAN single point, 2 runs (17 atoms): 7 s (4×4×4 k-mesh) and 8 s (6×6×6 k-mesh) on 4 vCPUs (AMD EPYC).", "r²SCAN single point with band energies, 2 runs (17 atoms, 4×4×4 k-mesh): 5 s (bands at 3 k-points) and 10 s (bands at 20 k-points) on 4 vCPUs (AMD EPYC).", "r²SCAN+SOC single point with band energies (17 atoms, 4×4×4 k-mesh, with a search for the band edges over many further k-points): 5 s on 16 vCPUs (AMD EPYC).", "Together these used 3.3 vCPU-minutes."]}}